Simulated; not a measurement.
{"formula": "Sr2Ag(AsO4)2", "space_group": "C2/m", "property": "surface energy and band edges", "of": {"face": "(3 1 0)", "termination": "2 O, with O at 0.11 Å beneath it as cut"}, "method": {"name": "r²SCAN on a slab, with HSE06 for the band edges that are marked so", "program": "dft", "known_error": "Magnets with a gap are untested, and on ten faces of other crystals ionisation energies were on average 0.8 eV too low in r²SCAN and 0.4 eV off in HSE06, and up to 1.7 and 1.1 too low."}, "notes": ["The slab was started in the crystal's magnetic order, and no other was tried at the face.", "The band edges are the crystal's own, and leave out the face's states in the gap.", "The moments are sizes, for each element's outermost atoms, however deep those lie. Each is within a sphere whose radius is about 0.4 of its atom's shortest bond, so a change in that bond at the face changes the value by that alone.", "The cut breaks 9.0 Sr–O (2.49 to 2.92 Å) and 3.0 Ag–O (2.13 Å) bonds per nm², for the two new faces together.", "The slab's atoms weren't shaken in DFT, so any distortion that orders the orbitals at the face may have been missed. In our tests with a U on six faces whose ions have a choice of orbitals, shaking lowered two surface energies, by 12 and 23%.", "The slab is bare and stoichiometric. A learned potential (PET-OMat) chose its cut and starting positions, from which r²SCAN relaxed it, with its middle held. A reconstruction may have been missed.", "The remaining notes are on the crystal's structure and ground state.", "r²SCAN can choose the wrong magnetic order, or give one to a crystal that really has none."], "caution": "The crystal's structure or ground state is in some doubt; see the notes after the results.", "values": {"surface_energy_J_per_m2": 0.5, "ionisation_energy_eV": 6.58, "electron_affinity_eV": 5.76, "ionisation_energy_hse06_eV": 7.28, "electron_affinity_hse06_eV": 5.06, "gap_at_face_eV": 0.19, "empty_surface_states_below_conduction_bottom_eV": 0.62, "tensile_surface_stress_averaged_over_directions_N_per_m": 0.8, "outer_atoms_move_out_from_slab_middle_A": {"O": {"least": -0.23, "greatest": -0.07}}, "moment_within_spheres_of_topmost_atoms_μB": {"Ag": 0.31}, "their_moment_within_spheres_in_the_crystal_μB": {"Ag": 0.45}}, "structure": {"cell": {"a": 12.043, "b": 5.409, "c": 6.699, "beta": 108.06}, "sites": [["Ag", "2a", 0, 0, 0], ["Sr", "4i", 0.3319, 0, 0.2792], ["As", "4i", 0.3494, 0, 0.7798], ["O", "4i", 0.216, 0, 0.6024], ["O", "4i", 0.4536, 0, 0.6644], ["O", "8j", 0.142, 0.2522, 0.0565]], "relaxed_in": "r²SCAN", "starting_structure": "a calculated one, made by putting other elements into a structure from the Materials Project or the Crystallography Open Database and relaxing it with the learned potential PET-OMat", "slab": {"atoms": 156, "thickness_A": 18.7, "surface_cell": {"a": 10.11, "b": 13.4, "gamma": 79.3}}}, "ground_state": {"method": "r²SCAN", "program": "dft", "energy_above_hull_meV_per_atom": 21, "magnetic_order": "antiferromagnetic"}, "notes_on_the_results": {"notes": ["The remaining notes are on the crystal's structure and ground state.", "Without a U, the gap in r²SCAN of a compound with moments on an open d shell can be several times too narrow."]}, "run_times": {"this_property": ["The learned potential PET-OMat, first guess at the structure, which DFT may not use (26 atoms): 9 s on 4 vCPUs (AMD EPYC).", "The learned potential PET-OMat, screening and relaxations of candidate slabs, 6 runs: from 7 s (at most 96 atoms) to 5.9 min (at most 200 atoms, 1 face) on 16 vCPUs, summing to 21 min.", "r²SCAN relaxation in a fixed cell, 8 runs (spin-polarised, cell with vacuum): from 2.1 min (52 atoms, 12 k-points, 6 steps) to 6.2 min (156 atoms, 6 k-points, 5 steps) on 16 vCPUs, summing to 34 min.", "r²SCAN single point, 13 runs: from 17 s (26 atoms, 117 k-points) to 5.5 min (156 atoms, 9 k-points, spin-polarised, cell with vacuum) on 16 vCPUs, summing to 22 min.", "r²SCAN single point with band energies, 5 runs (spin-polarised): from 9 s (26 atoms, 18 k-points, bands at 1 k-point) to 11 min (156 atoms, 9 k-points, bands at 14 k-points, cell with vacuum) on 16 vCPUs (AMD EPYC), summing to 23 min.", "HSE06 single point with band energies (26 atoms, 18 k-points, bands at 4 k-points, spin-polarised): 62 s on 16 vCPUs (AMD EPYC).", "HSE06 single point, 3 runs (cell with vacuum): from 4.4 min (52 atoms, 6 k-points, spin-polarised) to 12 min (104 atoms, 4 k-points, spin-polarised) on 16 vCPUs (AMD EPYC), summing to 25 min.", "Together these used 34 vCPU-hours.", "These runs were for 3 cuts of its faces together."]}}